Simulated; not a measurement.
{"formula": "SrAu6Al", "space_group": "R-3m", "property": "Mössbauer parameters", "of": {"nucleus": "197Au"}, "method": {"name": "r²SCAN", "program": "dft", "known_error": "Those of linear gold(I) were 11 to 38% too small, and those of square-planar gold(III) up to 1.9 mm/s off, most of all where the measured one is near zero."}, "notes": ["Spin–orbit coupling is left out, which can move the gradients at and beside Au. In our tests it moved some heavy elements' by next to nothing, and Bi's in Bi₂Se₃ by over half.", "The line was fitted to shifts from −1.47 to +2.45 mm/s, so one outside that range may be further off."], "values": {"sites": {"Au": {"isomer_shift_mm_per_s": null, "quadrupole_splitting_mm_per_s": -1.42, "Vzz_1e21_V_per_m2": -12.9, "asymmetry": 0.44, "Vzz_axis": "towards a neighbouring Al"}}}, "structure": {"cell": {"a": 6.917, "c": 12.657}, "sites": [["Sr", "3a", 0, 0, 0], ["Au", "18h", 0.1327, 0.8673, 0.2285], ["Al", "3b", 0, 0, 0.5]], "relaxed_in": "r²SCAN", "starting_structure": "a calculated one from the Alexandria database"}, "ground_state": {"method": "r²SCAN", "program": "dft", "energy_above_hull_meV_per_atom": 62, "magnetic_order": "none"}, "notes_on_the_results": {"notes": ["The parameters are for atoms at rest. Velocities are for the γ ray of 77.3 keV. The splitting has the sign of eQVzz, for the ground level's tabulated quadrupole moment Q of +547 mb (Stone, IAEA, INDC(NDS)-0833, 2021).", "At Au the isomer shift comes out as +3.28 mm/s.", "By Löwdin's projections in the DFT code, Au's d orbitals hold 9.73 electrons, and dxy + dx²−y² − (dxz + dyz)/2 − dz² is +0.07, with z along the axis of Vzz. These counts move charge from anions to cations, so they compare only between sites with like neighbours, and to about 0.03 electron. A positive imbalance makes Vzz more positive, but uneven p orbitals, which aren't counted, often outweigh it.", "The isomer shift is against a source in Pt, from the density at the nucleus by a straight line that is fitted to the measured shifts of 12 sites. It misses those by nearly a fifth of their range, so the shift isn't given as a value."]}, "run_times": {"this_property": ["r²SCAN single point with electric field gradients (8 atoms, 14×14×14 k-mesh): 89 s on 4 vCPUs (Intel Xeon).", "r²SCAN single point with electric field gradients on a coarser k-mesh as a check (8 atoms, 11×11×11 k-mesh): 24 s on 4 vCPUs (Intel Xeon).", "r²SCAN single point (8 atoms, 676 k-points): 23 s on 4 vCPUs (Intel Xeon).", "Together these used 9.1 vCPU-minutes."]}}